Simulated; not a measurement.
{"formula": "Sr3WN4", "space_group": "Pmn2_1", "property": "point defect", "of": {"defect": "interstitial H"}, "method": {"name": "DD-RSH-CAM supercell at one k-point, with the atoms held where r²SCAN left them after a search in PBEsol, and corrected for its size", "program": "VASP 6.6.1, with our DFT code for the band gap and the permittivities, and pydefect 0.10.1 for the correction", "known_error": "Hydrogen's levels were 0.13 eV from measured ones on average in eight semiconductors, though in wide gaps it came out deep where a shallow state is also seen."}, "notes": ["Charges from +1 to −1 were calculated, in a supercell of 64 atoms whose images lie 11.4 Å apart. There, at one mean-value k-point, away from Γ, VASP relaxed eleven defect structures with PBEsol, and then, with r²SCAN, the best at each charge that the defect held. A relaxation stops, often at its first step in the second functional, once it is predicted to gain under 4 meV more in the first or 8 meV in the second, and that gain is counted. One that runs out of steps may have up to 50 meV left. The size correction (after Kumagai and Oba) uses a static permittivity of 8.9 to 11.7 by axis.", "VASP then ran DD-RSH-CAM on three of the defect's structures and on the perfect cell, with the atoms held. Those are the states that were stable in r²SCAN or might become so, and the hybrid hasn't tested any other charge. The valence-band top is the perfect cell's highest level, moved by r²SCAN's step from its k-point to the true top, and the gap of 3.8 eV is DD-RSH-CAM's by our DFT code. These values leave out spin–orbit coupling, which hardly changes the ground state's gap. DD-RSH-CAM's share of exact exchange falls from 100% at short range to 22% at long range, which is the inverse of the crystal's electronic permittivity, and is half way between at 0.4 Å. Where a band edge is made of d levels whose shell isn't full, DD-RSH-CAM's gap can be far too wide: by 1 to 3 eV in the monoxides from MnO to NiO (Liu et al., 2020, J. Phys.: Condens. Matter 32, 015502). In our tests it is 0.7 eV too wide in TiO₂, whose shell is empty, and in LiCoO₂, whose cobalt has no moment, it is 6.5 eV where HSE06 gives 4.2.", "Only its likeliest places were calculated, so a lower one may have been missed. Only the nearest neighbours are listed, so longer bonds may be left out.", "The remaining notes are on the crystal's structure and ground state.", "The gap in r²SCAN is typically 20 to 30% too narrow, by our tests."], "caution": "The crystal's structure or ground state is in some doubt; see the notes after the results.", "structure": {"cell": {"a": 7.922, "b": 6.885, "c": 5.69}, "sites": [["Sr", "2a", 0, 0.1437, 0], ["Sr", "4b", 0.2433, 0.3255, 0.4989], ["W", "2a", 0, 0.821, 0.4662], ["N", "2a", 0, 0.0878, 0.5459], ["N", "2a", 0, 0.8161, 0.142], ["N", "4b", 0.2023, 0.692, 0.5525]], "relaxed_in": "r²SCAN", "starting_structure": "a calculated one from the Open Quantum Materials Database"}, "values": {"host_band_gap_eV": 3.81, "stable_charges": [1, -1], "transition_levels": [{"charges": "+1/-1", "above_valence_band_eV": 2.3, "below_conduction_band_eV": 1.51}]}, "ground_state": {"method": "r²SCAN", "program": "our DFT code", "energy_above_hull_meV_per_atom": 49, "magnetic_order": "none"}, "notes_on_the_results": {"notes": ["As the Fermi level rises through the gap, the defect's charge goes from +1 to −1. (+1/−1) lies 2.30 eV above the valence-band top and 1.51 eV below the conduction-band bottom. It takes more than one electron at once (negative U), and there the charge 0 lies 1.09 eV higher.", "Counting from the valence-band top, the study from r²SCAN's energies, in HSE06's gap of 3.1 eV, has (+1/−1) at 1.67 eV. That puts (+1/−1) 1.46 eV below HSE06's conduction-band bottom.", "At a charge of +1, it has 1 N at 1.05 Å. At a charge of −1, it has 5 Sr at 2.35 to 2.62 Å.", "The remaining notes are on the crystal's structure and ground state.", "The crystal lies 49 meV per atom above another structure of this formula, one built by analogy with a form of Sr₃MoN₄, in space group C2/c."]}, "run_times": {"this_property": ["Our DFT code, r²SCAN DFPT permittivity and Born charges with their ground state (16 atoms, 48 k-points, further k-points of its own for the field's response): 66 s on 4 vCPUs (Intel Xeon).", "Our DFT code, RPA@r²SCAN dielectric matrix at one q-point with its ground state (16 atoms, 2 k-points, 1,295 empty bands, 150 eV screening cutoff): 27 s on 16 vCPUs (AMD EPYC).", "Our DFT code, DD-RSH-CAM single point (16 atoms, 36 k-points): 1.8 min on 16 vCPUs (Intel Xeon).", "Our DFT code, DD-RSH-CAM's screened stand-in single point with band energies (16 atoms, 36 k-points, bands at 1 k-point): 1.8 min on 16 vCPUs (Intel Xeon).", "Our DFT code, r²SCAN single point (16 atoms, 36 k-points): 10 s on 4 vCPUs (AMD EPYC).", "Our DFT code, HSE06 single point with band energies (16 atoms, 36 k-points, bands at 1 k-point): 65 s on 16 vCPUs (AMD EPYC).", "Our DFT code, r²SCAN single point with band energies (16 atoms, 90 k-points, bands at 4 k-points): 20 s on 4 vCPUs (AMD EPYC).", "Our DFT code, r²SCAN DFPT Γ-point phonons, permittivity and Born charges with their ground state (16 atoms, 48 k-points, further k-points of its own for the field's response): 57 s on 16 vCPUs (AMD EPYC).", "pydefect, finite-size charge corrections, 16 runs: 2 to 3 s each on 4 vCPUs (AMD EPYC), summing to 38 s.", "Its runs, timed or not, include those on the perfect crystal, and the semilocal search for the defect's structures."]}}